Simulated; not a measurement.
{"formula": "Ca4GaSn3", "space_group": "Pmm2", "property": "Mössbauer parameters", "of": {"nucleus": "119Sn"}, "method": {"name": "r²SCAN", "program": "dft", "known_error": "In our tests its isomer shifts missed 27 measured ones by 0.12 mm/s on average, and its splittings were typically a quarter off, and too large for tin(II)."}, "notes": ["The parameters are for atoms at rest. Velocities are for the γ ray of 23.87 keV. The splitting has the sign of eQVzz, for the excited level's tabulated quadrupole moment Q of −132 mb (Stone, IAEA, INDC(NDS)-0833, 2021). A site's number counts its element's sites in the structure's order.", "The isomer shift is against CaSnO₃ or SnO₂, from the density at the nucleus by a straight line that is fitted to the measured shifts of 27 sites. How well it ranks similar crystals hasn't been tested.", "Spin–orbit coupling is left out, which can move the gradients at and beside Sn. In our tests it moved some heavy elements' by next to nothing, and Bi's in Bi₂Se₃ by over half.", "Where the asymmetry is near 1, the signs and Vzz's axis say little."], "values": {"sites": {"Sn1": {"isomer_shift_mm_per_s": 1.97, "quadrupole_splitting_mm_per_s": 1.48, "Vzz_1e21_V_per_m2": -17.2, "asymmetry": 0.47, "Vzz_axis": "along b"}, "Sn2": {"isomer_shift_mm_per_s": 1.86, "quadrupole_splitting_mm_per_s": 0.7, "Vzz_1e21_V_per_m2": -7.55, "asymmetry": 0.89, "Vzz_axis": "along b"}, "Sn3": {"isomer_shift_mm_per_s": 1.97, "quadrupole_splitting_mm_per_s": 1.48, "Vzz_1e21_V_per_m2": -17.1, "asymmetry": 0.52, "Vzz_axis": "along b"}}, "mean_isomer_shift_mm_per_s": 1.94}, "structure": {"cell": {"a": 4.37, "b": 4.721, "c": 11.389}, "sites": [["Ca", "1a", 0, 0, 0], ["Ca", "1b", 0, 0.5, 0.4868], ["Ca", "1c", 0.5, 0, 0.7186], ["Ca", "1d", 0.5, 0.5, 0.2243], ["Ga", "1a", 0, 0, 0.2773], ["Sn", "1b", 0, 0.5, 0.7738], ["Sn", "1c", 0.5, 0, 0.4304], ["Sn", "1d", 0.5, 0.5, 0.9404]], "relaxed_in": "r²SCAN", "starting_structure": "a calculated one from the Materials Project"}, "ground_state": {"method": "r²SCAN", "program": "dft", "energy_above_hull_meV_per_atom": 7, "magnetic_order": "none"}, "notes_on_the_results": {"notes": ["By Löwdin's projections, Sn1's valence shell holds 1.42 s and 3.18 p electrons, of which the p orbital along the axis of Vzz holds 1.28 electrons, and the two across it 0.95 each on average; Sn2's valence shell holds 1.35 s and 3.25 p electrons, of which the p orbital along the axis of Vzz holds 1.22 electrons, and the two across it 1.01 each on average; Sn3's valence shell holds 1.42 s and 3.17 p electrons, of which the p orbital along the axis of Vzz holds 1.28 electrons, and the two across it 0.95 each on average. These counts move charge from anions to cations, so they compare only between sites with like neighbours, and to about 0.03 electron. In our tests such counts followed large changes of a gradient, but not always those of about 10%. In a few test crystals an s electron was worth about +3.6 mm/s of shift, and a p electron −0.4."]}, "run_times": {"this_property": ["r²SCAN single point with electric field gradients, 2 runs (8 atoms): 17 s (792 k-points) and 27 s (1,560 k-points) on 16 vCPUs (AMD EPYC).", "r²SCAN single point (8 atoms, 384 k-points): 75 s on 4 vCPUs (Intel Xeon).", "Together these used 17 vCPU-minutes."]}}